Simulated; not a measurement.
{"formula": "Y3MgNi2", "space_group": "P4/mmm", "property": "optical response and colour of a metal", "method": {"name": "r²SCAN", "program": "dft", "known_error": "In our tests on 21 metals, its reflectance near 633 nm missed the measured one by 4 percentage points in the median, but by 19 to 28 in copper, TiN and AuAl₂, and in an earlier test by 38 in VN."}, "notes": ["The spectrum is that of independent particles, without local fields or spin–orbit coupling. The free electrons' damping isn't calculated, but taken as 0.1 eV. The transitions between bands are smeared by 0.1 eV, and their lifetimes, which would smooth peaks and dips, are left out.", "A reflectance is a flat surface's at normal incidence, and the colour is that of its mirror reflection in daylight. They and ε are means over polarisations. The film is free-standing and has that mean ε, and the sunlight is AM1.5G. The sphere is far smaller than the wavelength, and a value for a range is a mean over photon energy.", "The lowest plasmon is taken as the first energy at which ε₁ rises through zero with an ε₂ under 2, or under 5 if that zero is sharp. The strongest peak of energy loss can lie far higher. Over 8 eV ε₁ often grazes zero, so the plasmon can be many eV wide, and another zero could have counted. Its energy hasn't been tested against measurement."], "structure": {"cell": {"a": 3.401, "c": 11.487}, "sites": [["Y", "1a", 0, 0, 0], ["Y", "2g", 0, 0, 0.2877], ["Mg", "1d", 0.5, 0.5, 0.5], ["Ni", "2h", 0.5, 0.5, 0.1503]], "relaxed_in": "r²SCAN", "starting_structure": "a calculated one from the Alexandria database"}, "values": {"unscreened_plasma_energy_of_free_electrons_eV": 4.63, "least_unscreened_plasma_energy_over_polarisations_eV": 4.39, "polarisation_of_plasmon_and_onset": "none, as they are those of the mean ε", "lowest_plasmon_eV": 12.01, "interband_onset_eV": null, "reflectance_percent": {"450 nm": 44, "550 nm": 47, "633 nm": 48, "650 nm": 48}, "permittivity_at_633_nm": {"ε1": -1.1, "ε2": 12}, "interband_ε2": {"0.5 eV": 51, "0.75 eV": 35, "1 eV": 21, "1.25 eV": 13, "1.5 eV": 12, "2 eV": 12, "3 eV": 9.6, "5 eV": 8.4}, "plasmonic_quality_−ε1/ε2_at_633_nm": 0.09, "colour_CIELAB": {"L*": 74, "a*": -1, "b*": 2, "C*": 2}, "sunlight_absorbed_by_an_opaque_piece_percent": 42, "daylight_through_a_10_nm_film_percent": 35, "width_of_hyperbolic_range_eV": 0.0, "absorption_of_a_small_sphere_in_water_um2_per_um3": {"400 to 700 nm": 23, "700 to 1350 nm": 8.7}, "mean_interband_ε2_from_800_to_2500_nm": 24}, "ground_state": {"method": "r²SCAN", "program": "dft", "energy_above_hull_meV_per_atom": 47, "magnetic_order": "none"}, "notes_on_the_results": {"notes": ["The free electrons' plasma energy is 4.63 eV (4.8 across c and 4.4 along c). The mean ε₁ first rises through zero at 3.40 eV, but with an ε₂ of 7.2 that is too damped to count as a plasmon. The lowest zero that is sharp, or has little loss, is the plasmon at 12.01 eV.", "Up to 8 eV, the mean ε₂ of the transitions between bands has a local peak of 9.6 at 4.6 eV. It is already over 1 at 0.3 eV, the lowest energy that is looked at, so no onset is given. A clear window, in which it stays under 1 just above the plasmon, is looked for only where the plasmon lies under 5 eV.", "At 633 nm, depending on the polarisation, it reflects 47% across c and 50% along c, a contrast of 3 points.", "The absorption of a small sphere of it in water has no strong, clear peak between 0.5 and 5 eV, but rises to 62 μm² per μm³ by 5 eV. The sphere's plasmon needs ε₁ near −3.5 and a small ε₂.", "From 4.01 eV to 4.41 eV, ε₁ is negative for one polarisation and positive for another, and that is the widest of several such stretches. But to count as hyperbolic it has to be larger in size than ε₂ in both, and no such range is 0.05 eV wide. Within that stretch it comes nearest at 4.23 eV, where ε is 1.1 + 7.7i across c and −1.1 + 7.3i along c."]}, "run_times": {"this_property": ["r²SCAN single point with independent-particle optics (6 atoms, 486 k-points, 105 bands, k·p interpolation between the k-points): 50 s on 4 vCPUs (AMD EPYC)."]}}